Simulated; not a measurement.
{"formula": "Cs2Li2HfPo4", "space_group": "C222", "property": "electric field gradients and quadrupole couplings", "method": {"name": "r²SCAN+rVV10", "program": "dft", "known_error": "In our tests on 74 crystals, 83 quadrupole couplings of various elements lay typically 10% from the measured ones, and within 25% four times in five, though small ones can be far off."}, "notes": ["The gradients are for atoms at rest. Vzz is the tensor's principal value of largest size. A coupling is the size of eQVzz/h, for the isotope's tabulated quadrupole moment Q (Stone, IAEA, INDC(NDS)-0833, 2021). A site's number counts its element's sites in the structure's order.", "Spin–orbit coupling is left out, which can move the gradients at and beside Hf and Po. In our tests it moved some heavy elements' by next to nothing, and Bi's in Bi₂Se₃ by over half.", "We haven't compared a gradient at Po with measurement, so the known error doesn't cover it.", "The remaining notes are on the crystal's structure and ground state.", "Nearly all the compounds of Po from which the hull is built are copies of like elements' compounds, so a missing competing phase is likelier than usual.", "Without spin–orbit coupling, the gap in r²SCAN+rVV10 of a compound of Pb, Bi or Po can be far wider than the real one, as it is in PbTe and Bi₂Te₃.", "With spin–orbit coupling a gap in r²SCAN+rVV10 is usually too narrow, so it needn't be nearer the real one than the gap without."], "caution": "Some of these results are doubtful; see the notes after them.", "values": {"sites": {"Cs": {"Vzz_1e21_V_per_m2": -3.08, "asymmetry": 0.69, "isotope": "133Cs", "quadrupole_coupling_size_MHz": 0.255, "highest_NQR_line_MHz": 0.052}, "Li1": {"Vzz_1e21_V_per_m2": -0.047, "asymmetry": 0.98, "isotope": "7Li", "quadrupole_coupling_size_MHz": 0.045, "highest_NQR_line_MHz": 0.026}, "Li2": {"Vzz_1e21_V_per_m2": -0.048, "asymmetry": 1.0, "isotope": "7Li", "quadrupole_coupling_size_MHz": 0.047, "highest_NQR_line_MHz": 0.027}, "Hf": {"Vzz_1e21_V_per_m2": 1.12, "asymmetry": 0.13, "isotope": "177Hf", "quadrupole_coupling_size_MHz": 91.2, "highest_NQR_line_MHz": 19.5}, "Po": {"Vzz_1e21_V_per_m2": 7.91, "asymmetry": 0.66}}}, "structure": {"cell": {"a": 6.831, "b": 15.133, "c": 6.82}, "sites": [["Cs", "4k", 0.25, 0.25, 0.2599], ["Li", "2a", 0, 0, 0], ["Li", "2c", 0.5, 0, 0.5], ["Hf", "2b", 0, 0.5, 0], ["Po", "8l", 0.241, 0.3962, 0.7604]], "relaxed_in": "r²SCAN+rVV10", "starting_structure": "a guess, made by putting other elements into another crystal's structure, with its cell estimated from like compounds, by learned potentials and a fit to DFT's volumes"}, "ground_state": {"method": "r²SCAN+rVV10", "program": "dft", "energy_above_hull_meV_per_atom": 0, "magnetic_order": "none"}, "notes_on_the_results": {"notes": ["Where the asymmetry is near 1, Vzz's sign and axis say little."]}, "run_times": {"this_property": ["r²SCAN+rVV10 single point with electric field gradients (9 atoms, 120 k-points): 55 s on 4 vCPUs (Intel Xeon)."]}}